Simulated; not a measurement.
{"formula": "RbI", "space_group": "Fm-3m", "property": "sound speeds, the Debye temperature, and rough estimates of the thermal conductivity", "method": {"name": "Christoffel's equation for sound, starting from the crystal as relaxed in PBE+D3", "program": "dft", "run_in": "PBE+D3", "by_quantity": ["Debye temperature, longitudinal speed of sound, transverse speed of sound: PBE+D3, from the elastic constants"], "in_general": "The elastic constants, from strained cells in the ground state's own method, give the speeds and the Debye temperature. Cahill's model gives the conductivity of a glass, and Slack's formula a rough one for the crystal, with no scattering calculated and the anharmonicity guessed from Poisson's ratio. In our test on 51 measured crystals, with r²SCAN's elastic constants, Slack's was typically off by a factor of 2.6, either way. The ground state's own program gives the stresses. Our own scripts fit the elastic constants to them, and apply the published formulas."}, "structure": {"cell": {"a": 7.322}, "sites": [["Rb", "4a", 0, 0, 0], ["I", "4b", 0.5, 0.5, 0.5]], "relaxed_in": "PBE+D3", "starting_structure": "a measured one from the Crystallography Open Database"}, "values": {"longitudinal_sound_speed_of_a_polycrystal_in_km/s": 2.26, "shear_sound_speed_of_a_polycrystal_in_km/s": 1.21, "Debye_mean_of_the_sound_speeds_in_km/s": 1.24, "highest_sound_speed_in_any_direction_in_km/s": 2.86, "lowest_sound_speed_in_any_direction_in_km/s": 0.83, "acoustic_impedance_of_a_polycrystal_in_MRayl": 8.1, "Debye_temperature_from_the_elastic_constants_in_K": 101, "least_lattice_thermal_conductivity_at_300_K_by_Cahill's_model_in_W/(m_K)": 0.19, "lattice_thermal_conductivity_at_300_K_by_Slack's_formula_in_W/(m_K)": 0.8}, "notes_on_the_results": {"notes": ["Sound, from the elastic constants by the DFT code's PBE+D3: in a polycrystal 2.26 km/s lengthwise and 1.21 in shear, from a bulk modulus of 11.4 GPa, a shear modulus of 5.3 GPa and a density of 3.59 g/cm³. Its acoustic impedance is 8.1 MRayl.", "The three waves' speeds in km/s are 2.86, 0.83 and 0.83 along a. Over all directions they range from 0.83 to 2.86.", "Debye temperature: 101 K, from a mean speed of 1.24 km/s, which is over the single crystal's directions and weights the slowest waves most.", "Cahill's model gives 0.19 W/(m K) at 300 K for the conductivity that its lattice would have as a glass, which is roughly the least that it could have.", "Slack's formula gives 0.85 W/(m K) at 300 K, for 2 atoms in the primitive cell and a Grüneisen parameter of 1.76, which is only guessed from Poisson's ratio, 0.30. No scattering of phonons was calculated."]}, "run_times": {"this_calculation": ["PBE+D3 relaxation in a fixed cell for the elastic constants, 2 runs (2 atoms, 6×6×6 k-mesh, 1 step): 1 to 2 s each on 4 vCPUs (Intel Xeon)."]}}